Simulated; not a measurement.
{"formula": "PdCu3", "space_group": "Pm-3m", "property": "relaxed structure and ground state", "method": {"name": "r²SCAN0", "program": "dft", "in_general": "The crystal is relaxed with density functional theory in a plane-wave PAW code, using r²SCAN0, a hybrid of r²SCAN with a quarter of exact exchange, with spin. DFT starts from a learned potential's guess (PET-MAD or PET-OMat) where that lies near the starting structure, and from the starting structure too where the guess goes far. A few collinear magnetic orders are tried wherever a moment survives, and the relaxation keeps the starting symmetry unless such an order lowers it. All this is at 0 K, for perfectly ordered crystals, without zero-point energy, spin–orbit coupling, a Hubbard U or long-range dispersion forces. Here r²SCAN relaxes each crystal first and searches its magnetic orders. r²SCAN0 then relaxes it again on a coarser k-mesh, and its energy is corrected to the usual mesh by the change that r²SCAN shows between the two. In HSE06, where we tested it, that leaves an error of about 2 meV per atom in an insulator, and up to 20 in a metal. Where both functionals give a crystal no moments and a gap of over 0.15 eV, and r²SCAN shows that the coarser mesh displaces its structure, that is corrected in the same way."}, "notes": ["r²SCAN0 began from r²SCAN's result, and ran on a coarser k-mesh. Its energy is corrected to the usual mesh by the change that r²SCAN shows between the two, which in a metal leaves it uncertain by 5 to 20 meV per atom."], "structure": {"cell": {"a": 3.684}, "sites": [["Pd", "1a", 0, 0, 0], ["Cu", "3c", 0, 0.5, 0.5]], "relaxed_in": "r²SCAN0", "starting_structure": "a measured one from the Crystallography Open Database", "before_relaxation": {"space_group": "Pm-3m", "cell": {"a": 3.69}, "sites": [["Pd", "1a", 0, 0, 0], ["Cu", "3c", 0, 0.5, 0.5]]}}, "values": {"volume_Å3_per_atom": 12.5, "density_g_per_cm3": 9.87, "formation_energy_eV_per_atom": -0.16, "band_gap_eV": 0.0, "magnetic_order": "none"}, "measured": ["Measured at an unlisted temperature: a = 3.690 Å (Wyckoff, The Structure of Crystals, second edition, 1931; COD 5910109). Cells that old were often given in kX units, and so may be 0.2% too short. The relaxed volume is 0.5% smaller."], "notes_on_the_results": {"notes": ["Relaxed PdCu₃: space group Pm-3m, 4 atoms in the primitive cell, 12.50 Å³ per atom, 9.87 g/cm³", "Neighbours: Pd has 12 Cu at 2.61 Å [cuboctahedron]. Cu has 4 Pd at 2.61 Å and 8 Cu at 2.61 Å [cuboctahedron]. The shortest Pd–Pd distance is 3.68 Å.", "Formation energy: −0.160 eV per atom, from fcc Pd (space group Fm-3m, ferromagnetic in the lowest state that our search found in r²SCAN0, unlike the real metal) and fcc Cu (space group Fm-3m).", "Magnetism: no moments. No lower state with moments came from a search in r²SCAN, or from a start with high spins in r²SCAN0.", "r²SCAN had relaxed the crystal to 12.39 Å³ per atom.", "Band gap (r²SCAN0): none, so it is a metal."]}, "run_times": {"this_calculation": ["r²SCAN single point, 6 runs (4 atoms): from 3 s (686 k-points, light settings) to 5 s (4,394 k-points) on 4 vCPUs (AMD EPYC), summing to 23 s.", "r²SCAN relaxation, 2 runs (4 atoms): 6 s (686 k-points, 5 steps) and 9 s (4,394 k-points, 4 steps) on 4 vCPUs (AMD EPYC).", "r²SCAN0 single point, 3 runs (4 atoms, 500 k-points): from 20 s to 79 s (spin-polarised) on 16 vCPUs, summing to 2.4 min.", "r²SCAN0 relaxation (4 atoms, 500 k-points, 4 steps): 64 s on 16 vCPUs (AMD EPYC).", "Together these used 58 vCPU-minutes."]}}